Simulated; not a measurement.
{"formula": "LuRh2", "space_group": "Fd-3m", "property": "relaxed structure and ground state", "method": {"name": "r²SCAN+D3", "program": "dft", "in_general": "The crystal is relaxed with density functional theory in a plane-wave PAW code, using r²SCAN+D3, with spin. That is r²SCAN, a meta-GGA functional, with the D3(BJ) correction for dispersion forces. DFT starts from a learned potential's guess (PET-MAD or PET-OMat) where that lies near the starting structure, and from the starting structure too where the guess goes far. A few collinear magnetic orders are tried wherever a moment survives, and the relaxation keeps the starting symmetry unless such an order lowers it. All this is at 0 K, for perfectly ordered crystals, without zero-point energy, spin–orbit coupling or a Hubbard U. D3 adds an attraction between pairs of atoms, whose strength goes by their elements and their numbers of neighbours. It is used with Becke–Johnson damping and without its three-body term. D4 has one, but its pair terms differ too, since they depend on charges and have other fitted numbers. In the binding between layers, chains or molecules, that difference outweighed the triples in about half of 38 crystals that we compared. For some elements the pairs' strength can change abruptly with the number of neighbours, which put steps of up to 75 meV per atom in the energies of their measured crystals as we scaled the cells. Such steps turned up with Cr, Mn, Fe, Co, Ni, Ge, Mo, Tc, Ru, Pd, In, Sn, W, Re, Tl and Pb, though seldom with some of them."}, "structure": {"origin_choice": 2, "cell": {"a": 7.38}, "sites": [["Lu", "8a", 0.125, 0.125, 0.125], ["Rh", "16d", 0.5, 0.5, 0.5]], "relaxed_in": "r²SCAN+D3", "starting_structure": "a measured one from the Crystallography Open Database", "before_relaxation": {"space_group": "Fd-3m", "origin_choice": 2, "cell": {"a": 7.416}, "sites": [["Lu", "8a", 0.125, 0.125, 0.125], ["Rh", "16d", 0.5, 0.5, 0.5]]}}, "values": {"volume_Å3_per_atom": 16.75, "density_g_per_cm3": 12.58, "formation_energy_eV_per_atom": -0.791, "band_gap_eV": 0.0, "magnetic_order": "none"}, "measured": ["Measured at an unlisted temperature: a = 7.416 Å (Transactions of the Metallurgical Society of AIME 236, 1509, 1966; COD 1537888). The relaxed volume is 1.4% smaller."], "notes_on_the_results": {"notes": ["Relaxed LuRh₂: space group Fd-3m, 6 atoms in the primitive cell, 16.75 Å³ per atom, 12.58 g/cm³", "Neighbours: Lu has 12 Rh at 3.06 Å and 4 Lu at 3.20 Å. Rh has 6 Rh at 2.61 Å and 6 Lu at 3.06 Å [icosahedron].", "Formation energy: −0.791 eV per atom, from hcp Lu (space group P6_3/mmc, ferromagnetic in r²SCAN+D3, unlike the real metal; the moments lower it by about 25 meV per atom) and fcc Rh (space group Fm-3m).", "Magnetism: no moments. No lower state came from starting with parallel spins.", "Band gap (r²SCAN+D3): none, so it is a metal. The density of states at the Fermi level, averaged over about 0.1 eV, is 0.51 per eV per atom."]}, "run_times": {"this_calculation": ["r²SCAN+D3 single point, 5 runs (6 atoms): from 4 s (5×5×5 k-mesh, spin-polarised) to 10 s (7×7×7 k-mesh, spin-polarised, light settings) on 4 vCPUs, summing to 36 s.", "r²SCAN+D3 relaxation (6 atoms, 7×7×7 k-mesh, 5 steps): 12 s on 4 vCPUs (Intel Xeon).", "r²SCAN+D3 single point with band energies (6 atoms, 432 k-points, bands at 96 k-points): 14 s on 4 vCPUs (Intel Xeon).", "s-dftd3, D3 dispersion energies at several volumes (6 atoms): 3 s on 4 vCPUs (AMD EPYC).", "Together these used 4.3 vCPU-minutes."]}}